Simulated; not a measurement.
{"formula": "Cu2(OH)3Cl", "space_group": "P2_1/m", "property": "relaxed structure and formation energy", "method": {"name": "r²SCAN+rVV10", "program": "dft", "known_error": "On layered crystals in our tests, it missed measured formation enthalpies by 0.08 eV per atom and volumes by 1.9% on average. Its competing phases and elements may have used any of our builds. Put on one zero, their energies agreed within 0.13 meV per atom in nine of ten, but about one magnetic run in fifty ended in another state."}, "notes": ["A learned potential took the relaxation's first steps, and DFT finished it. No distortion of lower symmetry was looked for, except any that an order of spins or orbitals brings, so the crystal may be unstable against one.", "The hull is built from a list of measured and predicted phases of these elements, in the same method. Most of those were relaxed by a learned potential and then loosely by DFT, which in a few left the potential's cell as it was.", "In our tests the cohesive energies of 22 transition metals missed by 0.4 eV per atom on average, and a compound carries its elements' errors in proportion.", "The formation energy leaves out zero-point energy, which matters with so much hydrogen.", "A label such as Cu1 counts that element's sites, in the structure's order.", "The formation energy is relative to fcc Cu, O₂ molecules, H₂ molecules and Cl₂ molecules.", "Its gap is called direct or indirect in the zone of the magnetic cell, which is twice as large as the crystal's primitive cell and folds its bands.", "Without a U, the gap in r²SCAN+rVV10 of a compound with moments on an open d shell can be several times too narrow.", "r²SCAN+rVV10 can choose the wrong magnetic order, or give one to a crystal that really has none."], "values": {"formation_energy_eV_per_atom": -0.944, "energy_above_hull_meV_per_atom": 6, "cohesive_energy_eV_per_atom": 3.74, "band_gap_eV": 1.05, "gap_is_direct": false, "least_direct_gap_eV": 1.24, "density_g_per_cm3": 3.69, "volume_Å3_per_atom": 10.68, "magnetic_order": "antiferromagnetic", "kind_of_order_is_decided_in_this_method": true, "net_moment_μB_per_formula_unit": 0.0, "dimensions_of_bonding": 2, "is_polar": false, "nearest_neighbours_Å": {"O–H": 0.97, "Cu–O": 1.91, "H–Cl": 2.24}, "neighbours": {"Cu1": "4 O (2 at 1.91 and 2 at 1.99 Å) and 2 Cl at 2.82 Å [CuO₄Cl₂ octahedron, uneven bonds, angles 85 to 95°]", "Cu2": "5 O (2 at 1.98, 2 at 1.99 and 1 at 2.43 Å) and 1 Cl at 2.69 Å", "O1": "1 H at 0.97 Å and 3 Cu (2 at 1.91 and 1 at 2.43 Å, the nearest two 104° apart)", "O2": "1 H at 0.98 Å and 3 Cu (1 at 1.98 and 2 at 1.99 Å)", "H1": "1 O at 0.97 Å, facing 1 Cl at 2.34 Å (O–H···Cl 157°)", "H2": "1 O at 0.98 Å, facing 1 Cl at 2.24 Å (O–H···Cl 151°)", "Cl": "2 H at 2.24 Å (bonded to other atoms) and 3 Cu (1 at 2.69 and 2 at 2.82 Å)"}, "shortest_distances_of_other_pairs_Å": {"Cu–Cu": 3.03}, "lowest_mixture_of_other_formulas": [{"formula": "Cu(OH)Cl", "space_group": "P2_1/c", "share_of_atoms": 0.444, "formation_energy_eV_per_atom": -0.92, "structure_is_from": "the Materials Project"}, {"formula": "H2O", "space_group": "R-3", "share_of_atoms": 0.333, "formation_energy_eV_per_atom": -1.067, "structure_is_from": "the Materials Project"}, {"formula": "CuO", "space_group": "C2/c", "share_of_atoms": 0.222, "formation_energy_eV_per_atom": -0.803, "structure_is_from": "the Materials Project"}], "energy_above_that_mixture_meV_per_atom": -1}, "measured": ["Measured: density 3.598 g/cm³ (botallackite, from X-ray cell).", "Measured: density 3.6 g/cm³ (botallackite, approximate).", "Measured on Cu4Cl2(OH)6 (atacamite, Pnma): formation enthalpy -396.2 kcal/mol, or -0.9545 eV/atom.", "Measured on Cu4Cl2(OH)6 (atacamite, Pnma): formation enthalpy -396.2 kcal/mol.", "Measured: volume 10.92 Å³/atom (diffraction)."], "structure": {"cell": {"a": 5.674, "b": 6.053, "c": 5.606, "beta": 93.36}, "sites": [["Cu", "2a", 0, 0, 0], ["Cu", "2e", 0.0134, 0.25, 0.4974], ["O", "2e", 0.8264, 0.25, 0.8759], ["O", "4f", 0.1428, 0.5056, 0.6843], ["H", "2e", 0.6671, 0.25, 0.9309], ["H", "4f", 0.3132, 0.5314, 0.6999], ["Cl", "2e", 0.3765, 0.25, 0.2103]], "relaxed_in": "r²SCAN+rVV10", "before_relaxation": {"source": "a calculated one from the Materials Project", "space_group": "P2_1/m", "cell": {"a": 5.742, "b": 6.173, "c": 5.801, "beta": 90.6}, "sites": [["Cu", "2a", 0, 0, 0], ["Cu", "2e", 0.0271, 0.25, 0.4925], ["O", "2e", 0.8305, 0.25, 0.8967], ["O", "4f", 0.133, 0.5068, 0.6846], ["H", "2e", 0.6738, 0.25, 0.966], ["H", "4f", 0.3021, 0.5404, 0.6901], ["Cl", "2e", 0.3912, 0.25, 0.2205]]}}, "notes_on_the_results": {"notes": ["Through its 4 O and 2 Cl, Cu1 shares edges with 6 Cu. Through its 5 O and 1 Cl, Cu2 shares edges with 6 Cu.", "The strongest bonds, judged by their lengths, form layers, and the shortest contact between those is H–Cl at 2.24 Å. Between atoms other than H it is O–Cl at 3.13 Å.", "The crystal lies 6 meV per atom above another structure of this formula, one from the Materials Project in space group P2_1/c. That structure has a formation energy of −0.950 eV per atom and 10.3 Å³ per atom, and is listed with 72 atoms in its primitive cell. On its own mesh of k-points, that structure's gap is 1.2 eV in r²SCAN+rVV10 (a full calculation may find another magnetic order, and a gap that differs by about 1 eV)."]}, "run_times": {"relaxation_and_ground_state": ["r²SCAN+rVV10 single point, 2 runs (18 atoms): 9 s (60 k-points, light settings) and 15 s (48 k-points, spin-polarised) on 4 vCPUs (AMD EPYC).", "r²SCAN+rVV10 single point, 18 runs (spin-polarised): from 5 s (18 atoms, 72 k-points, light settings) to 15 s (36 atoms, 36 k-points, light settings) on 16 vCPUs (AMD EPYC), summing to 2.8 min.", "r²SCAN+rVV10 relaxation, 11 runs (spin-polarised): from 14 s (18 atoms, 48 k-points, 7 steps) to 39 s (36 atoms, 108 k-points, 2 steps) on 16 vCPUs, summing to 4.1 min.", "r²SCAN+rVV10 single point with band energies, 4 runs (36 atoms, 108 k-points, spin-polarised): from 22 s (bands at 15 k-points) to 44 s (bands at 85 k-points) on 16 vCPUs (AMD EPYC), summing to 2.0 min.", "Together these used 2.4 vCPU-hours."]}}